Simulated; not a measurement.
{"formula": "Ti2MoMn3", "space_group": "P4/mmm", "property": "relaxed structure and formation energy", "method": {"name": "r²SCAN", "program": "dft", "known_error": "On magnetic metals in our tests, it missed measured formation enthalpies by 0.08 eV per atom and volumes by 2% on average. Its competing phases and elements may have used any of our builds. Put on one zero, their energies agreed within 0.13 meV per atom in nine of ten, but about one magnetic run in fifty ended in another state."}, "notes": ["A learned potential took the relaxation's first steps, and DFT finished it. No distortion of lower symmetry was looked for, except any that an order of spins or orbitals brings, so the crystal may be unstable against one.", "In our tests the cohesive energies of 22 transition metals missed by 0.4 eV per atom on average, and a compound carries its elements' errors in proportion.", "The states at the Fermi level are averaged over about 0.1 eV.", "A label such as Mn1 counts that element's sites, in the structure's order.", "The formation energy is relative to ω-Ti (lower in r²SCAN than its usual form), bcc Mo and antiferromagnetic δ-Mn (lower in r²SCAN than its usual form).", "Our list of phases has no other structure of this formula, so none was compared.", "r²SCAN can give a metal moments that are too large, or that the real one lacks, and can choose the wrong order."], "values": {"formation_energy_eV_per_atom": -0.044, "energy_above_hull_meV_per_atom": 93, "cohesive_energy_eV_per_atom": 4.16, "band_gap_eV": 0.0, "states_at_fermi_level_per_eV_per_atom": 0.41, "unenhanced_sommerfeld_coefficient_mJ_per_K2_per_mol_of_atoms": 0.97, "density_g_per_cm3": 7.51, "volume_Å3_per_atom": 13.14, "magnetic_order": "ferromagnetic", "kind_of_order_is_decided_in_this_method": true, "net_moment_μB_per_formula_unit": 0.77, "dimensions_of_bonding": 3, "is_polar": false, "nearest_neighbours_Å": {"Mo–Mn": 2.55, "Ti–Mn": 2.58}, "neighbours": {"Ti": "8 Mn (4 at 2.58 and 4 at 2.60 Å), 5 Ti (4 at 2.97 and 1 at 2.98 Å) and 1 Mo at 2.98 Å", "Mo": "8 Mn at 2.55 Å, 4 Mo at 2.97 Å and 2 Ti at 2.98 Å", "Mn1": "8 Ti at 2.58 Å and 6 Mn (4 at 2.97 and 2 at 3.02 Å)", "Mn2": "4 Mo at 2.55 Å, 4 Ti at 2.60 Å and 6 Mn (1 at 2.89, 4 at 2.97 and 1 at 3.02 Å)"}, "lowest_mixture_of_other_formulas": [{"formula": "TiMn2", "space_group": "P6_3/mmc", "share_of_atoms": 0.75, "formation_energy_eV_per_atom": -0.134, "structure_is_from": "the Materials Project"}, {"formula": "TiMo2", "space_group": "I4/mmm", "share_of_atoms": 0.25, "formation_energy_eV_per_atom": -0.147, "structure_is_from": "OQMD"}], "energy_above_that_mixture_meV_per_atom": 93}, "structure": {"cell": {"a": 2.97, "c": 8.939}, "sites": [["Ti", "2g", 0, 0, 0.3333], ["Mo", "1a", 0, 0, 0], ["Mn", "1d", 0.5, 0.5, 0.5], ["Mn", "2h", 0.5, 0.5, 0.1618]], "relaxed_in": "r²SCAN", "before_relaxation": {"source": "a calculated one from the Alexandria database", "space_group": "P4/mmm", "cell": {"a": 2.98, "c": 8.951}, "sites": [["Ti", "2g", 0, 0, 0.336], ["Mo", "1a", 0, 0, 0], ["Mn", "1d", 0.5, 0.5, 0.5], ["Mn", "2h", 0.5, 0.5, 0.1632]]}}, "notes_on_the_results": {"notes": ["The hull is built from a list of measured and predicted phases of these elements, in the same method. Most of those were relaxed by a learned potential and then loosely by DFT, which in a few left the potential's cell as it was. Where a further search of such a phase's structure and magnetic order ended lower and lowers the hull, that result counts."]}, "run_times": {"relaxation_and_ground_state": ["The learned potential PET-OMat, first guess at the structure, which DFT may not use (6 atoms): 8 s on 4 vCPUs (AMD EPYC).", "r²SCAN single point, 11 runs (spin-polarised): from 23 s (6 atoms, 128 k-points) to 13 min (12 atoms, 243 k-points, light settings) on 4 vCPUs (AMD EPYC), summing to 21 min.", "r²SCAN single point, 2 runs (12 atoms, spin-polarised, light settings): 28 s (400 k-points) and 32 s (300 k-points) on 16 vCPUs (AMD EPYC).", "r²SCAN relaxation, 6 runs (spin-polarised): from 9 s (6 atoms, 486 k-points, 6 steps) to 56 s (12 atoms, 280 k-points, 10 steps) on 16 vCPUs (AMD EPYC), summing to 4.1 min.", "r²SCAN relaxation (6 atoms, 486 k-points, 7 steps): 15 s on 4 vCPUs (AMD EPYC).", "r²SCAN single point, 14 runs: from 7 s (6 atoms, 588 k-points, light settings) to 35 s (12 atoms, 392 k-points, spin-polarised, light settings) on 4 vCPUs (AMD EPYC), summing to 4.3 min.", "r²SCAN single point, 5 runs (spin-polarised): from 17 s (12 atoms, 400 k-points, light settings) to 57 s (24 atoms, 192 k-points, light settings) on 16 vCPUs (AMD EPYC), summing to 2.4 min.", "r²SCAN relaxation, 2 runs (12 atoms, 216 k-points, spin-polarised, 10 steps): 2.4 to 9.4 min each on 16 vCPUs (AMD EPYC).", "r²SCAN relaxation, with its SCF unconverged (12 atoms, 216 k-points, spin-polarised, 1 step): 55 s on 16 vCPUs (AMD EPYC).", "r²SCAN single point with band energies (6 atoms, 1,152 k-points, bands at 247 k-points, spin-polarised): 13 s on 16 vCPUs (AMD EPYC).", "Together these used 7.1 vCPU-hours."]}}